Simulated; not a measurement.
{"series": "A molecule breaks one of a surface atom's bonds (the etchant: HF; the proton's relay: H₂O; the surface: Si(110), with one H on each top Si atom; the site: 1; the atom's end groups: F; the atom's bonds to the solid: 3; the kind of bond: one to the solid)", "what_changes": "the bond", "about": "These values are gathered from the members' own records, and the series may have further members that aren't given here. A pair of members is compared in the methods that have both. The methods disagree on it if two put it in opposite orders, each by more than any stated margin, and it's otherwise too close to tell if one is within that margin. Signs are counted likewise. A percentage is null where the mean size is within the margin. Agreement between methods doesn't show that they're right.", "quantities": [{"quantity": "the adsorption energy, in eV", "methods_and_checks": ["Plane-wave PAW DFT on slabs in VASP 6.6.1, with no zero-point terms. A learned potential proposed the structures, r²SCAN+rVV10 converged them, and any other method is a single point on those. Where 17 saddles from the same search were set against experiments, mostly for small molecules on silicon and metals, r²SCAN+rVV10's energy from the gas was off by 0.38 eV on average (70% of their mean size), and too low in 16. Against seven measured activation energies of eliminations from silanes, halodisilanes and germanes in the gas, r²SCAN+rVV10 with zero-point terms was off by 0.18 eV on average (8%), and missed our mark on the changes between like reactions (0.28 eV off, or about 100% of their mean size). On those molecules ωB97M-V (7%) and CCSD(T) (5%) met our marks. The highest step of one atom's removal didn't predict the measured activation energies of eight whole etches of Si and SiO₂, and missed our mark. Three of those, all by halogens or their atoms, had a stage for which no path to a stable product was found, and the other five were off by 0.8 eV on average (about 80%). These checks, and any counts of repeated searches, are from calculations in our DFT code, another code. The quickest 26 of 28 steps that were searched afresh in both codes had the same sort of outcome, though in one a search found only a part of the path. Their r²SCAN+rVV10 barriers and other energies differed by a mean 0.018 eV (under 2%), and by at most 0.05 eV but for two reaction energies (0.13 and 0.28 eV), whose searches probably found different products. The other 2 weren't compared. RPBE has no dispersion term, so can put a state that dispersion binds, as it does a large adsorbed molecule, far too high. The methods' agreement is therefore also counted without it. A value “on a cluster” is a hybrid's on the slab, corrected to the named method on a cluster that is cut from it, and so isn't independent of that hybrid's."], "members": [{"member": "to *Si (a back bond)", "note": "Its own record lists a doubt.", "r²SCAN+rVV10": -0.84, "CCSD(T) on a cluster": -0.69, "HSE06-D3(BJ)": -0.77, "rev-vdW-DF2": -0.79, "RPBE": -0.38, "ωB97M-V on a cluster": -0.74}, {"member": "to *SiH (a chain bond)", "note": "Its own record lists a doubt.", "r²SCAN+rVV10": -0.84, "CCSD(T) on a cluster": -0.69, "HSE06-D3(BJ)": -0.77, "rev-vdW-DF2": -0.79, "RPBE": -0.38, "ωB97M-V on a cluster": -0.76}], "agreement": {"margin": 0.03, "all methods but CCSD(T) on a cluster and RPBE and ωB97M-V on a cluster": {"on_each_member's_sign": {"agree": 2, "disagree": 0}, "on_each_pair's_order": {"agree": 0, "disagree": 0, "too_close_to_tell": 1}}, "all methods": {"on_each_member's_sign": {"agree": 2, "disagree": 0}, "on_each_pair's_order": {"agree": 0, "disagree": 0, "too_close_to_tell": 1}}, "HSE06-D3(BJ) against r²SCAN+rVV10": {"on_each_member's_sign": {"agree": 2, "disagree": 0}, "on_each_pair's_order": {"agree": 0, "disagree": 0, "too_close_to_tell": 1}, "mean_difference": 0.07, "mean_absolute_difference_as_percent_of_the_mean_size": 8.3, "mean_absolute_difference_in_changes_between_members_as_percent_of_their_mean_size": null}, "rev-vdW-DF2 against r²SCAN+rVV10": {"on_each_member's_sign": {"agree": 2, "disagree": 0}, "on_each_pair's_order": {"agree": 0, "disagree": 0, "too_close_to_tell": 1}, "mean_difference": 0.05, "mean_absolute_difference_as_percent_of_the_mean_size": 6.0, "mean_absolute_difference_in_changes_between_members_as_percent_of_their_mean_size": null}, "CCSD(T) on a cluster against r²SCAN+rVV10": {"on_each_member's_sign": {"agree": 2, "disagree": 0}, "on_each_pair's_order": {"agree": 0, "disagree": 0, "too_close_to_tell": 1}, "mean_difference": 0.15, "mean_absolute_difference_as_percent_of_the_mean_size": 17.9, "mean_absolute_difference_in_changes_between_members_as_percent_of_their_mean_size": null}, "RPBE against r²SCAN+rVV10": {"on_each_member's_sign": {"agree": 2, "disagree": 0}, "on_each_pair's_order": {"agree": 0, "disagree": 0, "too_close_to_tell": 1}, "mean_difference": 0.46, "mean_absolute_difference_as_percent_of_the_mean_size": 54.8, "mean_absolute_difference_in_changes_between_members_as_percent_of_their_mean_size": null}, "ωB97M-V on a cluster against r²SCAN+rVV10": {"on_each_member's_sign": {"agree": 2, "disagree": 0}, "on_each_pair's_order": {"agree": 0, "disagree": 0, "too_close_to_tell": 1}, "mean_difference": 0.09, "mean_absolute_difference_as_percent_of_the_mean_size": 10.7, "mean_absolute_difference_in_changes_between_members_as_percent_of_their_mean_size": null}}}, {"quantity": "the reaction energy, in eV", "methods_and_checks": ["Plane-wave PAW DFT on slabs in VASP 6.6.1, with no zero-point terms. A learned potential proposed the structures, r²SCAN+rVV10 converged them, and any other method is a single point on those. Where 17 saddles from the same search were set against experiments, mostly for small molecules on silicon and metals, r²SCAN+rVV10's energy from the gas was off by 0.38 eV on average (70% of their mean size), and too low in 16. Against seven measured activation energies of eliminations from silanes, halodisilanes and germanes in the gas, r²SCAN+rVV10 with zero-point terms was off by 0.18 eV on average (8%), and missed our mark on the changes between like reactions (0.28 eV off, or about 100% of their mean size). On those molecules ωB97M-V (7%) and CCSD(T) (5%) met our marks. The highest step of one atom's removal didn't predict the measured activation energies of eight whole etches of Si and SiO₂, and missed our mark. Three of those, all by halogens or their atoms, had a stage for which no path to a stable product was found, and the other five were off by 0.8 eV on average (about 80%). These checks, and any counts of repeated searches, are from calculations in our DFT code, another code. The quickest 26 of 28 steps that were searched afresh in both codes had the same sort of outcome, though in one a search found only a part of the path. Their r²SCAN+rVV10 barriers and other energies differed by a mean 0.018 eV (under 2%), and by at most 0.05 eV but for two reaction energies (0.13 and 0.28 eV), whose searches probably found different products. The other 2 weren't compared. RPBE has no dispersion term, so can put a state that dispersion binds, as it does a large adsorbed molecule, far too high. The methods' agreement is therefore also counted without it. A value “on a cluster” is a hybrid's on the slab, corrected to the named method on a cluster that is cut from it, and so isn't independent of that hybrid's."], "members": [{"member": "to *Si (a back bond)", "note": "Its own record lists a doubt.", "r²SCAN+rVV10": -1.01, "CCSD(T) on a cluster": -0.94, "HSE06-D3(BJ)": -0.78, "rev-vdW-DF2": -0.89, "RPBE": -0.65, "ωB97M-V on a cluster": -1.02}, {"member": "to *SiH (a chain bond)", "note": "Its own record lists a doubt.", "r²SCAN+rVV10": -0.42, "CCSD(T) on a cluster": -0.34, "HSE06-D3(BJ)": -0.24, "rev-vdW-DF2": -0.27, "RPBE": 0.26, "ωB97M-V on a cluster": -0.44}], "agreement": {"margin": 0.03, "all methods but CCSD(T) on a cluster and RPBE and ωB97M-V on a cluster": {"on_each_member's_sign": {"agree": 2, "disagree": 0}, "on_each_pair's_order": {"agree": 1, "disagree": 0}}, "all methods": {"on_each_member's_sign": {"agree": 1, "disagree": 1}, "on_each_pair's_order": {"agree": 1, "disagree": 0}}, "HSE06-D3(BJ) against r²SCAN+rVV10": {"on_each_member's_sign": {"agree": 2, "disagree": 0}, "on_each_pair's_order": {"agree": 1, "disagree": 0}, "mean_difference": 0.205, "mean_absolute_difference_as_percent_of_the_mean_size": 28.7, "mean_absolute_difference_in_changes_between_members_as_percent_of_their_mean_size": 8.5}, "rev-vdW-DF2 against r²SCAN+rVV10": {"on_each_member's_sign": {"agree": 2, "disagree": 0}, "on_each_pair's_order": {"agree": 1, "disagree": 0}, "mean_difference": 0.135, "mean_absolute_difference_as_percent_of_the_mean_size": 18.9, "mean_absolute_difference_in_changes_between_members_as_percent_of_their_mean_size": 5.1}, "CCSD(T) on a cluster against r²SCAN+rVV10": {"on_each_member's_sign": {"agree": 2, "disagree": 0}, "on_each_pair's_order": {"agree": 1, "disagree": 0}, "mean_difference": 0.075, "mean_absolute_difference_as_percent_of_the_mean_size": 10.5, "mean_absolute_difference_in_changes_between_members_as_percent_of_their_mean_size": 1.7}, "RPBE against r²SCAN+rVV10": {"on_each_member's_sign": {"agree": 1, "disagree": 1}, "on_each_pair's_order": {"agree": 1, "disagree": 0}, "mean_difference": 0.52, "mean_absolute_difference_as_percent_of_the_mean_size": 72.7, "mean_absolute_difference_in_changes_between_members_as_percent_of_their_mean_size": 54.2}, "ωB97M-V on a cluster against r²SCAN+rVV10": {"on_each_member's_sign": {"agree": 2, "disagree": 0}, "on_each_pair's_order": {"agree": 1, "disagree": 0}, "mean_difference": -0.015, "mean_absolute_difference_as_percent_of_the_mean_size": 2.1, "mean_absolute_difference_in_changes_between_members_as_percent_of_their_mean_size": 1.7}}}]}